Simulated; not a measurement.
{"formula": "RbCd3Br7", "space_group": "C2/m", "property": "band gap", "method": {"name": "HSE06, without phonons or spin–orbit coupling, but for the values that name the coupling", "program": "dft", "known_error": "In our tests on 31 oxides and halides of Zn, Cd, Ga, In, Ge, Sn or Sb, HSE06's gap was nearly always narrower than the measured one, by 0.55 eV on average."}, "notes": ["HSE06's band edges were sought on its k-mesh, at points where the ground state's bands lie at or near their edges, and where its own levels pointed to a narrower gap. So a place that symmetry doesn't fix is usually taken from those bands, and is only rough.", "Coordinates of k are in the reciprocal axes of the conventional cell."], "caution": "The crystal's structure or ground state is in some doubt; see the notes after the results.", "values": {"band_gap_eV": 3.08, "gap_type": "indirect, but nearly direct", "valence_top_at": "near k = (0.14, 0, −0.12)", "conduction_bottom_at": "Γ", "least_direct_gap_eV": 3.1, "least_direct_gap_at": "Γ", "band_gap_with_spin_orbit_eV": 3.05}, "structure": {"cell": {"a": 9.948, "b": 9.837, "c": 6.843, "beta": 80.68}, "sites": [["Rb", "2a", 0, 0, 0], ["Cd", "2b", 0, 0.5, 0], ["Cd", "4h", 0, 0.2889, 0.5], ["Br", "2c", 0, 0, 0.5], ["Br", "4i", 0.3444, 0, 0.7035], ["Br", "8j", 0.1535, 0.2988, 0.7841]], "relaxed_in": "r²SCAN+rVV10", "starting_structure": "a calculated one from the Alexandria database"}, "ground_state": {"method": "r²SCAN+rVV10", "program": "dft", "energy_above_hull_meV_per_atom": 69, "band_gap_eV": 2.47, "magnetic_order": "none"}, "notes_on_the_results": {"notes": ["At their nearest, the two edges' k-points lie 0.16 Å⁻¹ apart.", "The gap with spin–orbit coupling is HSE06's, less the 0.03 eV that the coupling takes from the gap in r²SCAN on this structure.", "The remaining notes are on the crystal's structure and ground state.", "The crystal's strongest bonds, judged by their lengths, formed layers before its relaxation, and now form a three-dimensional network."]}, "run_times": {"this_property": ["HSE06 single point with band energies (11 atoms, 32 k-points, bands at 2 k-points): 20 s on 16 vCPUs (Intel Xeon).", "r²SCAN single point, 2 runs (11 atoms): 10 s (30 k-points) and 18 s (128 k-points) on 4 vCPUs (Intel Xeon).", "r²SCAN single point with band energies (11 atoms, 30 k-points, bands at 76 k-points): 6 s on 16 vCPUs (AMD EPYC).", "r²SCAN single point with band energies, 2 runs (11 atoms, 30 k-points): 17 s (bands at 30 k-points) and 25 s (bands at 25 k-points) on 4 vCPUs (Intel Xeon).", "r²SCAN+SOC single point with band energies (11 atoms, 30 k-points, with a search for the band edges over many further k-points): 40 s on 16 vCPUs (Intel Xeon).", "Together these used 22 vCPU-minutes.", "Of these, the runs added for a study of the band edges with spin–orbit coupling (methods run: r²SCAN, r²SCAN+SOC) used 17 vCPU-minutes.", "A calculation may also rest on runs that weren't added for it."]}}